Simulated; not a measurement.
{"formula": "K3Rh2IrSe6", "space_group": "C2/m", "property": "refractive index and optical absorption", "method": {"name": "r²SCAN by independent particles, moved to HSE06's gap, without excitons, local fields, phonons or spin–orbit coupling", "program": "dft", "known_error": "In our tests on 54 crystals with direct gaps over 1.2 eV, it missed the refractive index measured below the gap by 3% on average, while Abbe numbers were about a quarter too high, and absorption near the edge was often only half the measured."}, "notes": ["If p, d or f levels of Ir form a band edge, spin–orbit coupling mixes them, which can brighten a weak or forbidden transition, though not one that parity forbids, and can shrink the spread between polarisations.", "The onsets share the error of HSE06's gap. In our tests on 13 compounds of Ru, Rh or Os without moments, to which it gave under 2.3 eV, HSE06's gap was always wider than the measured one, by 0.35 eV on average.", "Coordinates of k are in the reciprocal axes of the conventional cell."], "caution": "Some of these results are doubtful; see the notes after them.", "structure": {"cell": {"a": 6.687, "b": 11.58, "c": 7.432, "beta": 107.45}, "sites": [["K", "2a", 0, 0, 0], ["K", "4g", 0, 0.3331, 0], ["Rh", "4h", 0, 0.1667, 0.5], ["Ir", "2d", 0, 0.5, 0.5], ["Se", "4i", 0.2237, 0, 0.6703], ["Se", "8j", 0.2233, 0.3335, 0.6703]], "relaxed_in": "r²SCAN", "starting_structure": "a calculated one from the Alexandria database"}, "values": {"refractive_index_at_long_wavelengths": 3.0, "electronic_permittivity": 9.1, "refractive_index_at_589_nm": 3.88, "refractive_index_at_589_nm_by_polarisation": {"perpendicular to the ab plane": 3.14, "along b": 4.24, "along a": 4.27}, "birefringence_at_long_wavelengths": 0.632, "birefringence_at_589_nm": 1.127, "abbe_number": null, "onset_of_direct_absorption_at_1_per_μm_eV": 1.97, "onset_above_band_gap_eV": 0.22, "onset_of_direct_absorption_at_10_per_μm_eV": 2.22, "direct_absorption_at_589_nm_per_μm": 4.1, "efficiency_of_an_ideal_solar_cell_0.5_μm_thick_by_direct_absorption_percent": 20.1}, "ground_state": {"method": "r²SCAN", "program": "dft", "energy_above_hull_meV_per_atom": 3, "magnetic_order": "none"}, "notes_on_the_results": {"notes": ["Every transition is moved up by 0.72 eV, which makes the least direct gap 1.96 eV, as in HSE06. The band gap in HSE06 is 1.75 eV, and without phonons nothing is absorbed between the two.", "The transition across r²SCAN's least direct gap, at a point near k = (0.46, 0, −0.43), is weak: its Kane energy 2|p|²/m is 0.29 eV, as a mean over polarisations. The first transition at that point whose mean Kane energy is 1 eV or more lies 0.62 eV higher.", "Some polarisation reaches 1 per μm at 1.96 eV, and at 2.08 eV all of them do, a spread of 0.12 eV. The first polarisation lies perpendicular to the ab plane and the last along b, 90° apart.", "Up to 9 eV, the mean ε₂, smoothed by 0.1 eV, has peaks of 13 at 3.0 eV, 11 at 3.7 eV, 6.3 at 5.7 eV and 7.8 at 7.2 eV.", "Light of 589 nm lies above the direct gap, so the index there is the real part of a complex one, which we haven't tested and which can change fast with the wavelength. The mean index rises by 0.4457 from 656 to 486 nm, for an Abbe number of 6.5, which doesn't count, since the crystal absorbs at or near those wavelengths.", "The mean indices, the absorption, its onsets and the efficiency are from n and k averaged over the three principal polarisations, whose permittivities are the eigenvalues of the complex tensor. The electronic permittivity is the mean of those eigenvalues in the static limit, and so needn't be the mean index squared. At 589 nm the three polarisations have indices of 3.14, 4.24 and 4.27, and coefficients 4πk/λ of 9.3, 1.5 and 1.6 per μm. The onsets that are given for single polarisations are for linear ones, which needn't be these. Where the polarisations differ much, a real film or powder can be far from their mean, depending on its grains' size and orientation.", "Sunlight (AM1.5G) offers 21.0 mA/cm² above the band gap of 1.75 eV, of which a film 500 nm thick on a mirror, with no reflection at its front, absorbs 15.1 by direct transitions. With only the radiative loss of a perfect absorber with that gap, a film's efficiency would be 20.1%.", "Spin–orbit coupling, which is left out, narrows the least direct gap by 0.09 eV, and may move the onsets by as much.", "The remaining notes are on the crystal's structure and ground state.", "At its size, the gap in r²SCAN is typically 20 to 40% too narrow, by our tests, and can be under half the real one."]}, "run_times": {"this_property": ["HSE06 single point with band energies (12 atoms, 63 k-points, bands at 11 k-points): 67 s on 16 vCPUs (Intel Xeon).", "r²SCAN single point with independent-particle optics (12 atoms, 63 k-points, 154 bands, k·p interpolation between the k-points): 2.2 min on 4 vCPUs (Intel Xeon).", "r²SCAN single point with independent-particle optics (12 atoms, 63 k-points, 1 k-point for the optics, 33 empty bands): 40 s on 4 vCPUs (Intel Xeon).", "Together these used 29 vCPU-minutes."]}}